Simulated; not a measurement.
{"fragment": "Al(N(CH3)2)(acac)", "formula": "AlC7H13NO2", "abbreviations": {"acac": "acetylacetonate, C5H7O2"}, "face": "Ni₂Al₃(10-11)", "about": "Part of a network of reactions for the thermal atomic layer deposition of Ni2Al3 on itself. The slab was cut from the crystal at rev-vdW-DF2's lattice (a = 4.023, c = 4.895 Å), and is 8.5 Å thick, with its lowest 56% of atoms held and Al outermost. In rev-vdW-DF2 it had the lowest surface energy of 27 endings of 9 low-index faces that aren't polar, each in its smallest cell, at chemical potentials midway between those of the film's equilibria with its two neighbouring solids. In rev-vdW-DF2's tests of this slab with Cl, CO and an adatom, a finer k-mesh than the energies' moved an energy of adsorption by up to 0.01 eV (0.9%), a wider cell (where the site was the same) by 0.01 eV (0.9%), and more held layers by 0.04 eV (2.9%), where the percentages are of those energies' mean size.", "method": "Plane-wave PAW DFT. rev-vdW-DF2 made the structures and vibrations, from starts that learned potentials proposed, and r²SCAN+rVV10, optB88-vdW and RPBE are single points on those structures. optB88-vdW is close kin to rev-vdW-DF2, so their agreement shows little, and RPBE has no dispersion, so it binds large fragments too weakly. A star marks what is adsorbed. Each fragment is alone in its cell on a clean face, where a film that grows is crowded and rough. Energies are electronic, with no zero-point energy unless they say so. The slab is Al96Ni48, with its lowest 80 atoms held, in a cell of 1.93 nm² by 27.5 Å, with a dipole correction. Its k-mesh is 2×2 shifted for structures and 3×3 for energies, which are extrapolated from a Gaussian smearing of 0.2 eV. Each energy had a search for lower electronic states. rev-vdW-DF2's also tested for a magnet, and the other methods have spin only where it found one. Free molecules and solids were relaxed in rev-vdW-DF2 too, in cells and meshes of their own, and each method has one cutoff for them and the slab. Atoms count as bonded within 1.22 times the sum of their covalent radii plus 0.1 Å, and hollows of different stacking aren't told apart. Wavenumbers are with the slab held still, so by the reduced mass the stretch of a bond to one of its atoms is too low, by up to about half where that atom is much the lighter.", "search": "The learned potential PET-MAD relaxed 112 starts, which were made by docking it at random sites. It then tried 96 changes to the lowest. Another learned potential relaxed 144 more starts. DFT relaxed 4 of the proposed structures.", "known_errors": ["Against 9 binding energies of H, O and small molecules on Ru, Rh and Ir, derived from measurements, the mean absolute error was 0.33 eV (29% of the mean size) in rev-vdW-DF2, 0.49 (43%) in r²SCAN+rVV10, 0.33 (29%) in optB88-vdW and 0.29 (25%) in RPBE. In rev-vdW-DF2, all of them were too strong. RPBE's error is mostly that of NH₃ and two alkanes, which it binds too weakly or not at all. In rev-vdW-DF2, 7 differences between them of over 0.2 eV (0.61 on average) were 25% off, and 100% had the right sign. So rev-vdW-DF2 missed our pass mark (0.2 eV and 25%, with differences under 50% off and 85% right in sign). Trends between faces are barely tested. No measured case had a halogen, a precursor or a large ligand, or was on Mo or a compound.", "In all 26 whole reactions that were checked against tabulated enthalpies (of metal halides, carbonyls and RuO₄), all four methods put the way from the gaseous precursor to the film too far uphill, by a mean 1.6 to 1.9 eV a molecule (47% to 57% of the mean size). Their spread doesn't show this error, and how it's shared among the steps is unknown.", "A random 75 early fragments were searched again, about three times as hard and from another seed. In rev-vdW-DF2 that found a state over 0.1 eV lower (3% of a mean formation energy) in 6 of them, by at most 0.8 eV. The larger ones among them had had about 50 to 65 starts on PET-MAD, where later ones have 112."], "first_starts_that_became_something_else_on_PET-MAD": {"Al(CH3C(O)CC(CH3)O)(N(CH3)2)* + H*": 1, "AlO(CH3CCHC(CH3)O)(N(CH3)2)*": 1, "Al(cyclo[C(CH3)(O)C(CH3)(O)CH])(N(CH3)2)*": 1}, "formation_energy_eV": {"reaction": "Al(solid) + 7 CH4(g) + 2 H2O(g) + NH3(g) → Al(N(CH3)2)(acac)* + 11 H2(g)", "rev-vdW-DF2": 2.61, "r²SCAN+rVV10": 3.24, "optB88-vdW": 2.18, "RPBE": 5.95, "range": "3.77 eV, 108% of their mean size (1.06 eV without RPBE)", "signs": "agree"}, "in_rev-vdW-DF2": {"bonded": "Al to 4 Al and 1 Ni; C to 1 Al; O to 1 Al (×2); N to 1 Al", "bonds_to_the_slab_Å": {"Al1–Ni(s)": [2.48], "Al1–Al(s)": [2.61, 2.69, 2.71, 3.0], "C6–Al(s)": [2.16], "O7–Al(s)": [1.91], "O15–Al(s)": [1.95], "N20–Al(s)": [2.11]}, "own_bonds_Å": {"C2–C6": 1.52, "Al1–O7": 1.83, "C6–O7": 1.5, "C6–C8": 1.48, "C8–C10": 1.35, "C10–C11": 1.49, "Al1–O15": 1.82, "C10–O15": 1.41, "Al1–N20": 1.93, "C16–N20": 1.48, "N20–C21": 1.48}, "bader_charge_e": -1.23, "bader_charges_e": {"Al1": 2.24, "C2": 0.03, "C6": -0.11, "O7": -1.44, "C8": -0.05, "C10": 0.39, "C11": 0.04, "O15": -1.46, "C16": 0.29, "N20": -1.5, "C21": 0.29}, "work_function_eV": {"clean": 3.88, "with_it": 3.36}, "d_band_centre_of_the_bonded_atoms_when_clean_eV": -2.23, "largest_move_of_a_slab_atom_Å": 0.46, "poses_and_their_eV_above_it_on_the_structures_mesh": [["Al to 4 Al and 1 Ni; C to 1 Al; O to 1 Al (×2); N to 1 Al", 0.0], ["Al to 3 Al; C to 1 Al (×2); O to 1 Al; N to 1 Al", 0.09], ["Al to 4 Al and 1 Ni; O to 1 Al (×2); C to 1 Al; N to 1 Al", 0.1], ["Al to 3 Al; C to 1 Al (×2); O to 1 Al; N to 1 Al", 0.19]], "structure_Å": "Al1 0.00 0.00 1.48; C2 2.01 3.21 3.10; H3 1.88 4.26 3.38; H4 3.01 3.10 2.63; H5 2.01 2.59 4.02; C6 0.92 2.78 2.14; O7 1.19 1.35 1.78; C8 -0.43 2.93 2.73; H9 -0.56 3.81 3.36; C10 -1.52 2.13 2.60; C11 -2.81 2.31 3.32; H12 -3.66 2.31 2.62; H13 -2.98 1.48 4.02; H14 -2.82 3.25 3.88; O15 -1.50 0.98 1.79; C16 -1.81 -1.74 3.00; H17 -2.12 -2.79 3.14; H18 -1.70 -1.28 3.99; H19 -2.61 -1.21 2.46; N20 -0.54 -1.69 2.24; C21 0.48 -2.42 3.02; H22 0.23 -3.49 3.09; H23 0.55 -2.00 4.04; H24 1.47 -2.35 2.55; Ni(s) 0.17 -0.34 -0.97; Al(s) 2.00 -1.60 -0.09; Al(s) -0.71 -2.27 0.22; Al(s) 1.79 1.16 -0.02; Al(s) -1.89 1.12 -0.11; Al(s) 0.92 3.89 0.28"}, "run_times": ["a search for a fragment's poses with the learned potential PET-MAD (168 atoms): 1,666 s on 16 vCPUs (AMD EPYC).", "relaxations with a learned potential, and not DFT (168 atoms): 35 s on one shared H100.", "rev-vdW-DF2 relaxation of a slab, 5 runs (144 to 168 atoms): 128 to 760 s each on 16 vCPUs (AMD EPYC, Intel Xeon).", "rev-vdW-DF2 single point on a slab, with a search for lower electronic states, 2 runs (144 atoms): 99 to 707 s each on 16 vCPUs (AMD EPYC, Intel Xeon).", "r²SCAN+rVV10 single point on a slab, with a search for lower electronic states, 2 runs (144 to 168 atoms): 380 to 412 s each on 16 vCPUs (AMD EPYC, Intel Xeon).", "optB88-vdW single point on a slab, with a search for lower electronic states, 2 runs (144 to 168 atoms): 102 to 106 s each on 16 vCPUs (AMD EPYC).", "RPBE single point on a slab, with a search for lower electronic states, 2 runs (144 to 168 atoms): 76 to 113 s each on 16 vCPUs (AMD EPYC, Intel Xeon).", "a run of the DFT code that needed more memory, 2 runs (168 atoms): 322 to 553 s each on 16 vCPUs (AMD EPYC, Intel Xeon).", "rev-vdW-DF2 single point on a slab, with a search for lower electronic states, 2 runs (168 atoms): 607 to 625 s each on 32 vCPUs (Intel Xeon).", "rev-vdW-DF2 force constants of an adsorbate by finite differences in the DFT code, 4 runs (168 atoms): 1,265 to 3,259 s each on 16 vCPUs (AMD EPYC, Intel Xeon)."]}